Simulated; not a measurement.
{"formula": "Sr(OH)2·H2O", "space_group": "Pmc2_1", "property": "one free layer's structure and bands, and the energy to peel it off the crystal", "method": {"name": "r²SCAN+rVV10, with HSE06 for the gap that is marked so", "program": "dft", "known_error": "In our tests its exfoliation energies lay within the wide scatter of measurements for three crystals and 35% under the one measurement for a fourth, the gaps of 11 monolayers were on average a fifth narrower than tunnelling spectra give on a substrate (which itself narrows them), and the ionisation energies of three dichalcogenides were within 0.15 eV of the usual values on a substrate, so that with the narrow gaps their affinities came out 0.4 to 0.6 eV too large, while wide-gap BN's ionisation energy was 1.5 eV too small. Those tests were all without HSE06."}, "notes": ["The layers touch through hydrogen atoms and may be held by hydrogen bonds, which hold none of the crystals in our tests.", "The layer's values leave out spin–orbit coupling.", "The shortest contact between the crystal's layers is O–H.", "The layer was relaxed with about 14 Å of vacuum between its images, keeping its symmetry, and wasn't tested for distortions or unstable vibrations. Its cell is converged to about 0.3% by its stress, with any steps made between relaxations in fixed cells.", "The space group and the ground state are the bulk crystal's, as are the sizes of the errors in the later notes, though their warnings about the method hold for the layer too.", "The remaining notes are on the crystal's structure and ground state.", "The gap in r²SCAN+rVV10 is typically 20 to 30% too narrow, by our tests."], "caution": "Some of these results are doubtful; see the notes after them.", "structure": {"free_layer": {"layer_group_in_its_standard_setting": "pm2_1b", "cell": {"a": 3.567, "b": 6.732, "gamma": 90.0}, "columns": ["element", "x", "y", "height_Å"], "atoms": [["Sr", 0.0, 0.06, -0.688], ["Sr", 0.0, 0.56, 0.688], ["O", 0.5, 0.1724, -2.366], ["O", 0.0, 0.452, -1.828], ["O", 0.5, 0.7783, -0.513], ["O", 0.5, 0.2783, 0.513], ["O", 0.0, 0.952, 1.828], ["O", 0.5, 0.6724, 2.366], ["H", 0.5, 0.1358, -3.294], ["H", 0.2144, 0.3713, -2.163], ["H", 0.7856, 0.3713, -2.163], ["H", 0.5, 0.7174, -1.387], ["H", 0.5, 0.2173, 1.387], ["H", 0.2144, 0.8713, 2.163], ["H", 0.7856, 0.8713, 2.163], ["H", 0.5, 0.6358, 3.294]], "relaxed_in": "r²SCAN+rVV10"}, "bulk_crystal": {"cell": {"a": 3.646, "b": 6.117, "c": 6.578}, "sites": [["Sr", "2a", 0, 0.1317, 0], ["O", "2a", 0, 0.2837, 0.3767], ["O", "2b", 0.5, 0.0632, 0.7162], ["O", "2b", 0.5, 0.4426, 0.011], ["H", "2b", 0.5, 0.2029, 0.648], ["H", "2b", 0.5, 0.4696, 0.1556], ["H", "4c", 0.2091, 0.3766, 0.4245]], "relaxed_in": "r²SCAN+rVV10", "starting_structure": "a calculated one from the Materials Project"}}, "values": {"exfoliation_energy_meV_per_Å2": null, "exfoliation_energy_without_relaxing_the_layer_meV_per_Å2": 171.3, "layer_band_gap_eV": null, "layer_spacing_in_the_crystal_Å": 6.12, "shortest_contact_between_layers_Å": 1.63}, "ground_state": {"method": "r²SCAN+rVV10", "program": "dft", "energy_above_hull_meV_per_atom": 0, "magnetic_order": "none"}, "notes_on_the_results": {"notes": ["As the free layer relaxes it breaks or forms bonds (H–Sr goes from 3.26 to 2.67 Å), so it's no longer the crystal's layer. So the relaxed layer's figures are unreliable, and none is given as a value. Its structure is given as its runs left it.", "The layer changes its shape when it's freed, with atoms moving by up to 0.9 Å.", "Where the edges lie is less sure than the gap, since other valleys may come close.", "In HSE06, by the DFT code, at the same positions and without spin–orbit coupling, the layer's gap is 5.91 eV, direct or nearly so. The crystal's gap in HSE06 is 6.33 eV.", "The lowest empty level lies so near the vacuum's that it may be a diffuse state, which spreads out from the layer's faces. Its depth, and so the gap and the affinity, can depend much on the functional.", "The remaining notes are on the crystal's structure and ground state.", "Learned potentials relaxed some other structures of this formula and put them higher, and DFT didn't calculate them, so one may still be lower."]}, "run_times": {"this_property": ["r²SCAN+rVV10 single point, 8 runs (16 atoms): from 9 s (140 k-points) to 17 s (28 k-points, cell with vacuum) on 4 vCPUs (AMD EPYC), summing to 1.9 min.", "r²SCAN+rVV10 relaxation in a fixed cell, 6 runs (16 atoms): from 10 s (28 k-points, cell with vacuum, 4 steps) to 17 s (28 k-points, cell with vacuum, 13 steps) on 16 vCPUs, summing to 76 s.", "r²SCAN+rVV10 single point with band energies (16 atoms, 28 k-points, bands at 44 k-points, cell with vacuum): 13 s on 16 vCPUs (AMD EPYC).", "r²SCAN+rVV10 single point with band energies (16 atoms, 28 k-points, bands at 8 k-points, cell with vacuum): 17 s on 4 vCPUs (AMD EPYC).", "HSE06 single point with band energies, 2 runs (16 atoms, bands at 1 k-point): 12 s (45 k-points) and 19 s (18 k-points, cell with vacuum) on 16 vCPUs (AMD EPYC).", "Together these used 41 vCPU-minutes."]}}